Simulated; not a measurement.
{"material": "amorphous SiO₂/largely crystalline HfO₂ with an oxide layer of 75% Pm and 25% Mg", "family": "dipole layers between amorphous silica and largely crystalline hafnia", "design": {"dopant": "Pm", "codopant": "Mg", "share": 25}, "added_cations_1e14_per_cm2": {"Mg": 1.81, "Pm": 5.44}, "method": "Learned potentials made this structure. NEP89 quenched the two films, and PET-MAD relaxed them, and then, with every mass set to 25 u, melted the middle of the stack at 5000 K, held it at 3200 K for 4.5 ps, cooled it to 1400 K in 9 ps and then to 100 K, and relaxed it. r²SCAN in our DFT code at 500 eV (PAW, Γ point, dipole correction) then relaxed it for up to 12 steps, towards 0.12 eV/Å. Atoms tagged 0 stayed where the potentials put them, and those tagged 2 moved as one body. The undoped stacks' and crystalline oxides' values were calculated beforehand in our DFT code, with the same PAW files. A threshold shift is the vacuum step of a blank, which is the same stack with a layer of HfO₂, less this stack's. The learned potential is poor for open 4f shells, so it melted La in place of Pm, and only the DFT relaxation tells the two apart. There Pm is trivalent, with its 4f electrons held in the core, so their levels are left out of the gap.", "check_against_measurements": "This method missed its check: for six elements, differences between mean shifts were 0.32 V off, where 0.25 was allowed and predicting no change gives 0.44. That supports a large change's direction, and not its size. The other quantities are unchecked. No measured shift was compared for Pm.", "limits": "There is no silicon channel, gate metal or fixed charge, and the layer was put at the interface by hand. The potentials have no explicit long-range electrostatics. PET-MAD's energies favour large dipoles more than r²SCAN's do, so it probably exaggerates differences between layers. The slab's free faces can set its gap. The melt's height is fixed by an assumed volume for each oxide, which the added thickness mostly repeats.", "note": "This is one small glass. Its step scatters from glass to glass by 0.6 to 1.2 V, depending on the layer, so only the mean of many is a prediction. A state's shares are as our DFT code divides it among the atoms, and another division would give other shares.", "caution": "Some of these results are doubtful; see the notes after them.", "zero_of_the_shifts": "The blank only adds HfO₂ to HfO₂, which should shift nothing, yet its vacuum step lies 0.26 ± 0.05 V from that of the stack with no layer, for an unknown cause. So the zero of these shifts is unsure by about that much, and those from the blank were mostly more negative than the measured ones.", "threshold_shift_of_all_cells_V": {"mean": -0.619, "standard_error": 0.078, "cells": 128, "mean_from_the_stack_with_no_layer": -0.355}, "r2SCAN": {"vacuum_step_hafnia_less_silica_eV": -0.997, "slab_gap_eV": 4.317, "highest_filled_state_shares": {"O": 0.95, "Si": 0.0, "Hf": 0.04, "Pm": 0.01, "Mg": 0.0}, "lowest_empty_state_shares": {"O": 0.39, "Si": 0.0, "Hf": 0.6, "Pm": 0.01, "Mg": 0.0}, "threshold_shift_V": -0.621, "largest_force_left_eV_per_angstrom": 0.039, "dopants": {"Mg": {"effective_coordination_number": 3.42, "oxygen_bond_angstrom": 1.983, "share_of_its_oxygens_on_Si": 0.71, "share_of_its_oxygens_on_Hf": 0.43}, "Pm": {"effective_coordination_number": 4.64, "oxygen_bond_angstrom": 2.333, "share_of_its_oxygens_on_Si": 0.48, "share_of_its_oxygens_on_Hf": 0.8}}, "Si_O_Si_bridges": 38, "oxygens_on_one_Si": 20, "O_O_bonds": 0}, "structure_from_the_learned_potentials": {"cell_angstrom": [10.5, 10.5, 29.0], "elements": "O O O O Si O Si O O O O O Si O O Si Si Si O Si Si O O O Si O Si O O Si O O O Si O O O O O Si Si O O Si O O O O O Si Si O O O O O O Si Si O Si O O O Si Si O O Si O O Si O O Hf Hf O O O O O O O O O Hf Hf O Hf O Hf Hf Hf Hf O O Hf O Hf O O O O O O O O Hf Hf O Hf Hf Hf O O O Hf O O O O O O Hf O Hf O O O O O O Hf Hf O O O Hf O O O O Hf Hf Pm Mg O O O O Pm Pm O O O Pm Mg O Pm O O Pm O", "tags": "1011000011011110101110010000111011011111000100010111010000001110010100101121121211222112121112222122121112122222112222212112111112122121111222121111111111111111111", "positions_angstrom": [[10.025, 8.292, 12.003], [8.443, 6.073, 7.692], [6.282, 5.1, 11.981], [2.007, 9.3, 12.265], [9.724, 2.888, 8.173], [2.887, 0.908, 7.878], [4.263, 3.494, 6.846], [10.034, 6.24, 5.682], [0.834, 9.319, 9.937], [3.492, 4.392, 15.876], [4.219, 4.968, 6.179], [9.742, 6.472, 10.178], [3.31, 1.845, 9.158], [4.662, 1.064, 9.771], [10.362, 0.341, 11.866], [7.697, 0.242, 5.703], [0.844, 7.318, 16.482], [8.454, 5.959, 6.059], [5.547, 2.685, 12.683], [0.56, 9.432, 11.548], [6.619, 6.078, 10.781], [3.634, 6.554, 8.04], [2.22, 6.694, 5.876], [2.172, 2.027, 10.222], [1.938, 1.7, 6.791], [7.77, 4.581, 5.469], [6.352, 8.117, 5.963], [4.83, 7.526, 5.818], [7.576, 5.035, 9.838], [5.021, 9.957, 9.943], [5.407, 6.642, 9.891], [3.028, 2.708, 6.09], [8.91, 8.846, 8.902], [8.975, 5.53, 9.108], [8.655, 2.882, 6.986], [9.265, 2.029, 9.442], [7.553, 7.361, 11.147], [4.549, 9.462, 11.414], [6.573, 0.72, 14.043], [5.25, 1.69, 13.905], [7.491, 9.409, 8.346], [9.236, 10.458, 5.26], [0.541, 7.594, 7.777], [4.913, 3.732, 16.279], [6.641, 9.567, 5.231], [3.904, 3.24, 8.438], [10.012, 4.357, 8.808], [4.295, 8.939, 8.906], [6.643, 8.289, 7.546], [4.074, 7.374, 9.343], [9.778, 2.192, 14.94], [3.825, 0.941, 13.969], [7.672, 0.173, 7.337], [6.147, 7.379, 15.154], [0.144, 10.117, 7.544], [0.609, 8.67, 5.376], [5.844, 3.1, 6.675], [0.024, 8.908, 8.625], [0.727, 7.261, 6.176], [7.322, 1.73, 5.151], [9.098, 7.033, 11.581], [3.731, 7.557, 13.148], [3.028, 7.459, 10.585], [1.306, 0.767, 5.619], [0.179, 10.134, 5.914], [3.357, 8.418, 11.887], [0.671, 2.4, 7.592], [9.06, 6.135, 12.896], [3.73, 6.478, 6.443], [7.495, 7.1, 5.417], [6.6, 9.888, 9.611], [7.357, 3.101, 6.057], [6.872, 5.61, 18.623], [2.26, 1.963, 19.828], [7.468, 7.116, 23.421], [0.873, 3.582, 19.729], [0.468, 8.204, 15.207], [8.615, 1.867, 23.849], [10.335, 0.13, 18.058], [8.942, 3.618, 22.036], [5.2, 1.854, 20.083], [10.44, 8.977, 20.135], [3.365, 5.363, 23.846], [0.968, 3.614, 21.843], [0.929, 8.866, 23.802], [3.692, 1.571, 18.482], [1.627, 3.911, 16.64], [8.617, 8.865, 23.849], [6.114, 3.768, 19.57], [6.216, 3.619, 21.836], [8.508, 0.422, 13.161], [6.348, 10.418, 19.702], [9.064, 8.98, 18.463], [7.468, 3.616, 23.422], [3.371, 8.87, 23.845], [6.175, 8.868, 23.79], [4.807, 8.869, 22.316], [8.177, 8.304, 16.812], [10.059, 8.867, 22.327], [3.37, 1.867, 23.845], [4.974, 9.03, 20.177], [3.687, 3.616, 22.028], [7.787, 2.903, 19.157], [0.119, 3.157, 17.893], [2.613, 10.182, 18.722], [3.691, 7.117, 22.036], [8.539, 5.894, 15.489], [4.807, 1.868, 22.315], [7.471, 0.115, 23.422], [0.926, 1.868, 23.804], [10.058, 1.868, 22.328], [2.22, 3.615, 23.426], [3.897, 8.818, 17.914], [3.997, 9.245, 15.903], [8.94, 7.12, 22.031], [6.17, 5.367, 23.793], [2.22, 7.116, 23.426], [6.217, 7.115, 21.834], [0.97, 7.119, 21.842], [4.996, 5.297, 20.295], [3.69, 0.119, 22.029], [4.952, 3.259, 17.871], [5.106, 0.121, 18.054], [2.225, 0.116, 23.427], [7.62, 0.999, 11.524], [5.761, 7.085, 19.639], [10.416, 7.49, 17.832], [10.164, 1.82, 20.146], [7.804, 0.213, 18.292], [0.923, 5.371, 23.794], [5.962, 4.925, 15.98], [8.613, 5.369, 23.845], [4.804, 5.366, 22.318], [7.15, 6.513, 16.722], [6.174, 1.869, 23.789], [3.759, 7.181, 19.121], [10.433, 5.269, 20.226], [9.06, 1.863, 18.103], [5.386, 2.513, 15.351], [8.943, 0.116, 22.036], [0.969, 0.116, 21.846], [6.218, 0.116, 21.836], [0.976, 0.247, 19.743], [10.054, 5.37, 22.321], [6.624, 2.592, 10.676], [0.339, 1.614, 10.464], [1.072, 5.753, 16.12], [8.729, 2.247, 16.192], [5.701, 7.845, 17.683], [8.85, 2.572, 13.633], [2.106, 0.168, 15.126], [3.971, 6.824, 15.188], [0.638, 3.019, 15.127], [10.178, 0.649, 14.608], [8.191, 9.179, 13.985], [7.504, 4.56, 13.935], [9.225, 7.565, 14.462], [2.31, 7.763, 17.082], [1.531, 6.849, 19.522], [2.141, 4.582, 18.587], [7.478, 8.61, 19.692], [6.498, 9.619, 15.726], [2.644, 1.933, 16.845]]}, "structure_after_r2SCAN": {"cell_angstrom": [10.5, 10.5, 29.0], "elements": "O O O O Si O Si O O O O O Si O O Si Si Si O Si Si O O O Si O Si O O Si O O O Si O O O O O Si Si O O Si O O O O O Si Si O O O O O O Si Si O Si O O O Si Si O O Si O O Si O O Hf Hf O O O O O O O O O Hf Hf O Hf O Hf Hf Hf Hf O O Hf O Hf O O O O O O O O Hf Hf O Hf Hf Hf O O O Hf O O O O O O Hf O Hf O O O O O O Hf Hf O O O Hf O O O O Hf Hf Pm Mg O O O O Pm Pm O O O Pm Mg O Pm O O Pm O", "tags": "1011000011011110101110010000111011011111000100010111010000001110010100101121121211222112121112222122121112122222112222212112111112122121111222121111111111111111111", "positions_angstrom": [[10.024, 8.298, 11.981], [8.443, 6.073, 7.692], [6.475, 4.914, 12.027], [2.034, 9.217, 12.268], [9.724, 2.888, 8.173], [2.887, 0.908, 7.878], [4.263, 3.494, 6.846], [10.034, 6.24, 5.682], [0.848, 9.299, 9.934], [3.932, 4.477, 16.045], [4.219, 4.968, 6.179], [9.721, 6.467, 10.168], [3.327, 1.839, 9.161], [4.683, 1.053, 9.794], [10.445, 0.327, 11.9], [7.697, 0.242, 5.703], [1.117, 7.198, 16.571], [8.454, 5.959, 6.059], [5.69, 2.567, 12.857], [0.603, 9.412, 11.548], [6.654, 5.953, 10.827], [3.634, 6.554, 8.04], [2.22, 6.694, 5.876], [2.186, 2.022, 10.222], [1.938, 1.7, 6.791], [7.77, 4.581, 5.469], [6.352, 8.117, 5.963], [4.83, 7.526, 5.818], [7.577, 4.967, 9.813], [5.044, 9.934, 9.972], [5.401, 6.5, 9.967], [3.028, 2.708, 6.09], [8.909, 8.838, 8.895], [8.963, 5.511, 9.104], [8.655, 2.882, 6.986], [9.285, 2.032, 9.452], [7.546, 7.26, 11.224], [4.58, 9.432, 11.441], [6.731, 0.587, 14.22], [5.396, 1.538, 14.052], [7.491, 9.409, 8.346], [9.236, 10.458, 5.26], [0.541, 7.594, 7.777], [5.286, 3.633, 16.369], [6.641, 9.567, 5.231], [3.904, 3.24, 8.438], [10.012, 4.357, 8.808], [4.359, 8.876, 8.949], [6.643, 8.289, 7.546], [4.113, 7.307, 9.379], [10.095, 2.14, 15.027], [3.98, 0.767, 14.012], [7.672, 0.173, 7.337], [6.211, 7.085, 15.24], [0.144, 10.117, 7.544], [0.609, 8.67, 5.376], [5.844, 3.1, 6.675], [0.024, 8.908, 8.625], [0.727, 7.261, 6.176], [7.322, 1.73, 5.151], [9.124, 7.01, 11.596], [3.809, 7.528, 13.191], [3.071, 7.408, 10.621], [1.306, 0.767, 5.619], [0.179, 10.134, 5.914], [3.401, 8.368, 11.922], [0.671, 2.4, 7.592], [9.205, 6.096, 12.898], [3.73, 6.478, 6.443], [7.495, 7.1, 5.417], [6.627, 9.898, 9.634], [7.357, 3.101, 6.057], [7.16, 5.5, 18.664], [2.632, 1.879, 19.864], [7.849, 6.998, 23.498], [1.263, 3.5, 19.798], [0.764, 8.156, 15.338], [8.996, 1.749, 23.926], [10.683, 0.017, 18.127], [9.323, 3.5, 22.113], [5.56, 1.721, 20.141], [10.803, 8.843, 20.173], [3.746, 5.245, 23.924], [1.349, 3.496, 21.92], [1.31, 8.748, 23.879], [4.06, 1.456, 18.53], [2.002, 3.848, 16.714], [8.998, 8.747, 23.926], [6.475, 3.661, 19.641], [6.597, 3.501, 21.914], [8.663, 0.401, 13.303], [6.673, 10.313, 19.774], [9.345, 8.864, 18.494], [7.849, 3.498, 23.5], [3.752, 8.752, 23.923], [6.556, 8.75, 23.868], [5.188, 8.751, 22.393], [8.365, 8.238, 16.863], [10.44, 8.749, 22.404], [3.751, 1.749, 23.922], [5.32, 8.916, 20.256], [4.068, 3.498, 22.105], [8.179, 2.873, 19.249], [0.514, 3.063, 17.964], [2.953, 10.115, 18.776], [4.072, 6.999, 22.113], [8.821, 5.907, 15.499], [5.188, 1.75, 22.393], [7.852, -0.003, 23.5], [1.307, 1.75, 23.881], [10.44, 1.75, 22.405], [2.602, 3.497, 23.503], [4.179, 8.678, 18.036], [4.188, 9.091, 15.985], [9.321, 7.002, 22.108], [6.552, 5.249, 23.87], [2.602, 6.998, 23.504], [6.598, 6.997, 21.912], [1.351, 7.001, 21.919], [5.349, 5.175, 20.376], [4.072, 0.001, 22.106], [5.288, 3.17, 17.966], [5.453, -0.027, 18.097], [2.606, -0.002, 23.505], [7.783, 0.993, 11.683], [6.059, 6.964, 19.713], [10.643, 7.285, 17.89], [10.538, 1.722, 20.219], [8.188, 0.15, 18.496], [1.304, 5.253, 23.872], [6.568, 4.546, 16.025], [8.994, 5.251, 23.923], [5.185, 5.248, 22.395], [7.385, 6.355, 16.762], [6.556, 1.751, 23.867], [4.002, 7.11, 19.299], [10.791, 5.162, 20.315], [9.432, 1.782, 18.219], [5.429, 2.299, 15.511], [9.324, -0.002, 22.114], [1.35, -0.002, 21.924], [6.599, -0.002, 21.914], [1.315, 0.137, 19.806], [10.436, 5.252, 22.399], [6.638, 2.534, 10.879], [0.343, 1.643, 10.525], [1.471, 5.69, 16.067], [9.098, 2.116, 16.313], [5.95, 7.696, 17.746], [9.08, 2.573, 13.793], [2.346, 0.155, 15.3], [3.968, 6.834, 15.234], [0.956, 2.974, 15.219], [10.508, 0.615, 14.628], [8.387, 9.114, 14.098], [7.816, 4.556, 13.966], [9.508, 7.55, 14.534], [2.554, 7.625, 17.256], [1.756, 6.769, 19.581], [2.436, 4.598, 18.64], [7.79, 8.462, 19.72], [6.633, 9.32, 15.704], [2.965, 1.87, 16.907]]}, "notes_on_the_results": {"known_limit": "Where our DFT code holds a lanthanide's 4f shell in the core, it uses pslibrary's PAW files with an added f projector. That projector was set by agreement with VASP, so a repeat in VASP isn't wholly independent. "}, "run_times": ["melt and quench of 2 cells with the learned potential PET-MAD, 64 runs (163 atoms): 2,687 to 6,973 s each on 4 vCPUs (AMD EPYC, Intel Xeon).", "r²SCAN relaxation in our DFT code, 128 runs (163 atoms): 160 to 1,145 s each on 16 vCPUs (AMD EPYC, Intel Xeon).", "HSE06 single point in our DFT code, 4 runs (163 atoms): 549 to 961 s each on 16 vCPUs (AMD EPYC, Intel Xeon)."]}